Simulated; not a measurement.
{"formula": "ThNi2Sn2", "space_group": "P4/nmm", "property": "relaxed structure and formation energy", "method": {"name": "r²SCAN", "program": "our DFT code", "known_error": "On alloys and other crystals with few anions or none in our tests, it missed measured formation enthalpies by 0.05 eV per atom and volumes by 1.5% on average. Its competing phases and elements may have used one too. Put on one zero, their energies agreed within 0.13 meV per atom in nine of ten, but about one magnetic run in fifty ended in another state."}, "notes": ["A learned potential took the relaxation's first steps, and DFT finished it. No distortion of lower symmetry was looked for, except any that an order of spins or orbitals brings, so the crystal may be unstable against one.", "The values with spin–orbit coupling rest on a further run, with no atom moved. All the others leave it out. In our tests on ThN and ThTe, the coupling raised the formation energy by 0.01 eV per atom in our DFT code, but by 0.06 and 0.03 in VASP.", "The hull is built from a list of measured and predicted phases of these elements, in the same method. Most of those were relaxed by a learned potential and then loosely by DFT, which in a few left the potential's cell as it was.", "In our tests the cohesive energies of 22 transition metals missed by 0.4 eV per atom on average, and a compound carries its elements' errors in proportion.", "In our tests the cohesive energies of Th to Cm missed by up to 1 eV per atom.", "The states at the Fermi level are averaged over about 0.1 eV.", "A label such as Ni1 counts that element's sites, in the structure's order.", "The formation energy is relative to fcc Th, ferromagnetic fcc Ni and grey Sn.", "r²SCAN puts grey tin, the reference for Sn, about 0.1 eV per atom too far below white tin, the metal (against the real difference in Mehl et al., arXiv:2010.07168). So a metal's formation energy can be about 0.1 eV too high for each Sn atom, as our fit to measured intermetallics also finds, with a wide scatter. That changes its energy above the hull only where elemental Sn is a competing phase.", "Thorium has no stable isotope, so this crystal is radioactive."], "structure": {"origin_choice": 2, "cell": {"a": 4.424, "c": 10.057}, "sites": [["Th", "2c", 0.25, 0.25, 0.2328], ["Ni", "2a", 0.75, 0.25, 0], ["Ni", "2c", 0.25, 0.25, 0.6271], ["Sn", "2b", 0.75, 0.25, 0.5], ["Sn", "2c", 0.25, 0.25, 0.8748]], "relaxed_in": "r²SCAN", "before_relaxation": {"source": "a calculated one from the Materials Project", "space_group": "P4/nmm", "origin_choice": 2, "cell": {"a": 4.427, "c": 10.059}, "sites": [["Th", "2c", 0.25, 0.25, 0.2328], ["Ni", "2a", 0.75, 0.25, 0], ["Ni", "2c", 0.25, 0.25, 0.6267], ["Sn", "2b", 0.75, 0.25, 0.5], ["Sn", "2c", 0.25, 0.25, 0.8745]]}}, "values": {"formation_energy_eV_per_atom": -0.53, "energy_above_hull_meV_per_atom": 0, "cohesive_energy_eV_per_atom": 4.88, "band_gap_eV": 0.0, "states_at_fermi_level_per_eV_per_atom": 0.45, "unenhanced_sommerfeld_coefficient_mJ_per_K2_per_mol_of_atoms": 1.06, "density_g_per_cm3": 9.9, "volume_Å3_per_atom": 19.68, "magnetic_order": "none", "formation_energy_with_spin_orbit_eV_per_atom": -0.529, "band_gap_with_spin_orbit_eV": 0.0, "states_at_fermi_level_with_spin_orbit_per_eV_per_atom": 0.45, "dimensions_of_bonding": 3, "is_polar": false, "nearest_neighbours_Å": {"Ni–Sn": 2.49, "Th–Ni": 3.22}, "neighbours": {"Th": "8 Ni (4 at 3.22 and 4 at 3.43 Å) and 8 Sn (4 at 3.31 and 4 at 3.48 Å) [1 more Sn at 3.60 Å]", "Ni1": "4 Sn at 2.55 Å, 4 Ni at 3.13 Å and 4 Th at 3.22 Å", "Ni2": "5 Sn (1 at 2.49 and 4 at 2.56 Å) and 4 Th at 3.43 Å", "Sn1": "4 Ni at 2.56 Å, 4 Sn at 3.13 Å and 4 Th at 3.48 Å [distorted cuboctahedron]", "Sn2": "5 Ni (1 at 2.49 and 4 at 2.55 Å) and 4 Th at 3.31 Å [1 more Th at 3.60 Å]"}, "lowest_mixture_of_other_formulas": [{"formula": "ThNiSn", "space_group": "F-43m", "share_of_atoms": 0.6, "formation_energy_eV_per_atom": -0.732, "structure_is_from": "the Materials Project"}, {"formula": "NiSn", "space_group": "P6_3/mmc", "share_of_atoms": 0.4, "formation_energy_eV_per_atom": -0.21}], "energy_above_that_mixture_meV_per_atom": -7}, "notes_on_the_results": {"notes": ["Another structure of this formula, one built by analogy with a form of LaNi₂Sn₂, in space group P2_1/m, lies 3 meV per atom below the crystal, which counts as a tie, and has nearly the same volume.", "The relaxed crystal is itself among the listed phases, one from the Materials Project, and the Materials Project or the COD lists a sample in its space group.", "No lower state came from starting with parallel or opposed spins."]}, "run_times": {"relaxation_and_ground_state": ["Our DFT code, r²SCAN single point, 9 runs (10 atoms): from 9 s (192 k-points, light settings) to 30 s (192 k-points, spin-polarised, light settings) on 4 vCPUs (AMD EPYC), summing to 2.7 min.", "Our DFT code, r²SCAN single point, 3 runs (20 atoms, spin-polarised, light settings): from 18 s (98 k-points) to 25 s (96 k-points) on 16 vCPUs (AMD EPYC), summing to 66 s.", "Our DFT code, r²SCAN relaxation (10 atoms, 196 k-points, 5 steps): 22 s on 4 vCPUs (AMD EPYC).", "Our DFT code, r²SCAN relaxation (10 atoms, 432 k-points, 4 steps): 13 s on 16 vCPUs (AMD EPYC).", "Our DFT code, r²SCAN single point with band energies (10 atoms, 256 k-points, bands at 115 k-points): 12 s on 16 vCPUs (AMD EPYC).", "Our DFT code, r²SCAN single point with density of states (10 atoms, 147 k-points, 1,176-point k-mesh for the density of states): 9 s on 16 vCPUs (AMD EPYC).", "Our DFT code, r²SCAN+SOC single point with density of states (10 atoms, 147 k-points, 1,176-point k-mesh for the density of states): 35 s on 16 vCPUs (AMD EPYC).", "Together these used 48 vCPU-minutes."]}}